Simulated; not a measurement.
{"material": "amorphous Ta₂O₅ on 3C-SiC", "family": "amorphous insulators on silicon, germanium and other cubic channels", "design": {"channel": "3C-SiC", "host": "Ta", "guest": null, "share": 0.4, "nitrogen": 0}, "what": "one periodic stack of amorphous Ta₂O₅ and 3C-SiC(001), with two interfaces", "formula": "Ta22C60O75Si70", "method": "A stack is periodic, with two abrupt interfaces on 3C-SiC(001), and has no native oxide, interlayer, hydrogen or fixed charge. Both of the channel's faces end in Si. The insulator has just enough extra anions to take the electrons of the faces' cut bonds. The insulator was melted and quenched between the faces by the learned potential PET-MAD, with every mass set to 25 u, under restraints that keep the channel whole, its back bonds free of anions, the anions apart and the film unpolarised. Then r²SCAN relaxed it for up to about eight steps at one k-point, with the channel's inner planes held, and lined up the two sides by the potentials at their atoms. The insulator's edges are medians over 6 cells of the glass alone, which PET-MAD quenched and r²SCAN relaxed. They are from PBE0 with 1/ε∞ of exact exchange, in one snapshot of PET-MAD's zero-point and 300 K vibrations. The channel's edges are HSE06's at r²SCAN's lattice, with the valence edge raised as spin–orbit coupling raises r²SCAN's. The code is our DFT code, but for the channel's lattice and spin–orbit shift and the glass's ε∞, which are VASP's.", "check_against_measurements": {"summary": "This method failed its check, against internal photoemission from one group on 12 channels and photoemission from seven groups on silicon. Between channels, a change in the insulator's conduction edge over the channel's valence edge was 0.68 eV off (root mean square), where 0.5 was allowed and predicting no change gives 0.70. A change of insulator was 0.69 eV off for electrons, against 0.64, and 0.87 for holes, against 0.92. Without silica, both were about twice as far off as predicting no change. Against internal photoemission, the conduction edges of insulators other than silica lay 0.5 eV too low on silicon, on average, and 0.5 eV too high on germanium. Barriers for holes were 0.7 eV too high on average, and Al₂O₃'s and HfO₂'s on silicon 0.9 to 2.3 eV too high. Nine of the alloy channels weren't compared, SiGe among them. The channel's gap, which the barrier for electrons subtracts, is unchecked, as are the density, the permittivity and the bonds.", "properties": {}}, "caveats": ["The potential feels no long-range field, and it sets where the ions near the interface end up, and so the interface's dipole. Melting eight pairs again in r²SCAN moved their mean barriers by up to 0.7 eV, and the standard errors leave that out.", "A stack has a gap if r²SCAN gives it over 0.3 eV at its one k-point. The others are averaged in, and the mean is unsound if they are the majority.", "By our own rule, a cell is partly crystallised if its cations' strongest Bragg peak is over half a perfect crystal's. Glassy ones have 0.15 to 0.4 of it, and some lie between.", "The hybrid's gaps of these glasses can miss those of real films by about 2 eV either way. Silica's is 9.9 eV against a measured 8.9 (Afanas'ev and Stesmans, 2000)."], "this_stack": {"electron_barrier_ev": 1.23, "hole_barrier_ev": 2.228, "r2scan_gap_at_one_k_point_ev": 2.358}, "mean_of_all_stacks": {"electron_barrier_ev": 1.154, "hole_barrier_ev": 2.304, "percent_with_a_gap": 100.0}, "partly_crystallised": false, "strongest_bragg_peak_of_the_cations": 0.465, "mean_atom_of_the_channel_faces": {"bonds_to_insulator_anions": 2.0, "bonds_to_insulator_cations": 0.0, "bonds_along_the_face": 0.0, "share_with_under_four_bonds": 0.0}, "largest_force_left_ev_angstrom": 0.169, "quench_ps": 13.8, "structure_from_learned_potential": {"lattice_angstrom": [[8.708, 4.354, 0.0], [-4.354, 8.708, 0.0], [0.0, 0.0, 30.769]], "sites_fractional": [["Si", 0.9988, 0.0013, 0.4232], ["Si", 0.2964, 0.0998, 0.423], ["Si", 0.1789, 0.3942, 0.4212], ["Si", 0.4644, 0.482, 0.4246], ["Si", 0.4034, 0.8013, 0.4223], ["Si", 0.7013, 0.9023, 0.4234], ["Si", 0.5937, 0.1995, 0.4235], ["Si", 0.8895, 0.2995, 0.4238], ["Si", 0.8206, 0.6231, 0.4338], ["Si", 0.1133, 0.7045, 0.4224], ["C", 0.2431, 0.247, 0.3879], ["C", 0.3499, 0.9505, 0.3885], ["C", 0.4484, 0.6445, 0.3902], ["C", 0.5408, 0.3473, 0.3888], ["C", 0.6482, 0.0507, 0.3891], ["C", 0.7539, 0.7501, 0.3911], ["C", 0.8423, 0.4585, 0.3936], ["C", 0.9457, 0.1509, 0.389], ["C", 0.0526, 0.8523, 0.3887], ["C", 0.1465, 0.5505, 0.3875], ["Si", 0.0955, 0.1983, 0.3531], ["Si", 0.2005, 0.901, 0.3532], ["Si", 0.2986, 0.5988, 0.3531], ["Si", 0.395, 0.2976, 0.3529], ["Si", 0.4999, 0.0001, 0.3534], ["Si", 0.6022, 0.6965, 0.3554], ["Si", 0.6956, 0.4037, 0.3557], ["Si", 0.7979, 0.1, 0.3536], ["Si", 0.9009, 0.7998, 0.3541], ["Si", 0.9938, 0.5018, 0.3544], ["C", 0.15, 0.05, 0.3184], ["C", 0.45, 0.15, 0.3184], ["C", 0.35, 0.45, 0.3184], ["C", 0.65, 0.55, 0.3184], ["C", 0.55, 0.85, 0.3184], ["C", 0.85, 0.95, 0.3184], ["C", 0.75, 0.25, 0.3184], ["C", 0.05, 0.35, 0.3184], ["C", 0.95, 0.65, 0.3184], ["C", 0.25, 0.75, 0.3184], ["Si", 0.0, 0.0, 0.283], ["Si", 0.3, 0.1, 0.283], ["Si", 0.2, 0.4, 0.283], ["Si", 0.5, 0.5, 0.283], ["Si", 0.4, 0.8, 0.283], ["Si", 0.7, 0.9, 0.283], ["Si", 0.6, 0.2, 0.283], ["Si", 0.9, 0.3, 0.283], ["Si", 0.8, 0.6, 0.283], ["Si", 0.1, 0.7, 0.283], ["C", 0.25, 0.25, 0.2476], ["C", 0.35, 0.95, 0.2476], ["C", 0.45, 0.65, 0.2476], ["C", 0.55, 0.35, 0.2476], ["C", 0.65, 0.05, 0.2476], ["C", 0.75, 0.75, 0.2476], ["C", 0.85, 0.45, 0.2476], ["C", 0.95, 0.15, 0.2476], ["C", 0.05, 0.85, 0.2476], ["C", 0.15, 0.55, 0.2476], ["Si", 0.1, 0.2, 0.2123], ["Si", 0.2, 0.9, 0.2123], ["Si", 0.3, 0.6, 0.2123], ["Si", 0.4, 0.3, 0.2123], ["Si", 0.5, 1.0, 0.2123], ["Si", 0.6, 0.7, 0.2123], ["Si", 0.7, 0.4, 0.2123], ["Si", 0.8, 0.1, 0.2123], ["Si", 0.9, 0.8, 0.2123], ["Si", 1.0, 0.5, 0.2123], ["C", 0.15, 0.05, 0.1769], ["C", 0.45, 0.15, 0.1769], ["C", 0.35, 0.45, 0.1769], ["C", 0.65, 0.55, 0.1769], ["C", 0.55, 0.85, 0.1769], ["C", 0.85, 0.95, 0.1769], ["C", 0.75, 0.25, 0.1769], ["C", 0.05, 0.35, 0.1769], ["C", 0.95, 0.65, 0.1769], ["C", 0.25, 0.75, 0.1769], ["Si", 0.0, 0.0, 0.1415], ["Si", 0.3, 0.1, 0.1415], ["Si", 0.2, 0.4, 0.1415], ["Si", 0.5, 0.5, 0.1415], ["Si", 0.4, 0.8, 0.1415], ["Si", 0.7, 0.9, 0.1415], ["Si", 0.6, 0.2, 0.1415], ["Si", 0.9, 0.3, 0.1415], ["Si", 0.8, 0.6, 0.1415], ["Si", 0.1, 0.7, 0.1415], ["C", 0.25, 0.25, 0.1061], ["C", 0.35, 0.95, 0.1061], ["C", 0.45, 0.65, 0.1061], ["C", 0.55, 0.35, 0.1061], ["C", 0.65, 0.05, 0.1061], ["C", 0.75, 0.75, 0.1061], ["C", 0.85, 0.45, 0.1061], ["C", 0.95, 0.15, 0.1061], ["C", 0.05, 0.85, 0.1061], ["C", 0.15, 0.55, 0.1061], ["Si", 0.0987, 0.1983, 0.0711], ["Si", 0.1958, 0.8964, 0.0689], ["Si", 0.3003, 0.5971, 0.0705], ["Si", 0.4015, 0.2971, 0.0713], ["Si", 0.4999, 0.9989, 0.0709], ["Si", 0.5995, 0.7011, 0.0709], ["Si", 0.6982, 0.4031, 0.0714], ["Si", 0.7979, 0.1041, 0.0715], ["Si", 0.9027, 0.8035, 0.0695], ["Si", 0.001, 0.5024, 0.0712], ["C", 0.1428, 0.0475, 0.0329], ["C", 0.4493, 0.1472, 0.0355], ["C", 0.353, 0.4447, 0.0362], ["C", 0.6495, 0.5524, 0.0357], ["C", 0.5492, 0.8501, 0.0352], ["C", 0.847, 0.9577, 0.0359], ["C", 0.7472, 0.2555, 0.0363], ["C", 0.0502, 0.3505, 0.0376], ["C", 0.9546, 0.6524, 0.0333], ["C", 0.2475, 0.7433, 0.0331], ["Si", 0.9783, 0.0338, 0.9982], ["Si", 0.3002, 0.0922, 0.0009], ["Si", 0.2055, 0.3809, 0.0032], ["Si", 0.5004, 0.4986, 0.001], ["Si", 0.4006, 0.7956, 0.0007], ["Si", 0.6992, 0.9042, 0.0011], ["Si", 0.5994, 0.2017, 0.0014], ["Si", 0.8949, 0.3201, 0.0031], ["Si", 0.7979, 0.6077, 0.0014], ["Si", 0.1111, 0.6661, 0.9955], ["O", 0.921, 0.7906, 0.6171], ["O", 0.8808, 0.5543, 0.8279], ["Ta", 0.9821, 0.6271, 0.646], ["O", 0.9428, 0.1854, 0.9761], ["Ta", 0.5577, 0.0889, 0.6239], ["O", 0.7393, 0.6488, 0.4799], ["O", 0.3496, 0.9446, 0.9762], ["O", 0.931, 0.9143, 0.6926], ["O", 0.4862, 0.9839, 0.6742], ["O", 0.4781, 0.7671, 0.5289], ["O", 0.8114, 0.3205, 0.703], ["O", 0.2535, 0.1769, 0.8094], ["O", 0.2107, 0.0152, 0.6662], ["O", 0.1388, 0.7311, 0.6708], ["O", 0.9033, 0.7995, 0.7754], ["Ta", 0.4304, 0.0817, 0.8207], ["O", 0.2059, 0.3152, 0.5787], ["Ta", 0.1934, 0.1598, 0.6193], ["O", 0.9015, 0.1446, 0.8316], ["Ta", 0.8696, 0.9739, 0.6327], ["O", 0.7365, 0.3704, 0.8747], ["O", 0.4446, 0.1495, 0.4477], ["O", 0.9913, 0.537, 0.7065], ["O", 0.1225, 0.0352, 0.8954], ["O", 0.9866, 0.3937, 0.7743], ["O", 0.0257, 0.1503, 0.74], ["O", 0.7233, 0.3316, 0.7931], ["O", 0.3921, 0.7257, 0.7994], ["O", 0.5632, 0.2163, 0.7278], ["Ta", 0.3398, 0.8526, 0.571], ["O", 0.2582, 0.7532, 0.4479], ["O", 0.0922, 0.7372, 0.9487], ["O", 0.8028, 0.5381, 0.6388], ["O", 0.5737, 0.481, 0.6867], ["O", 0.3851, 0.186, 0.6277], ["Ta", 0.6231, 0.4656, 0.6265], ["O", 0.8502, 0.9523, 0.4479], ["O", 0.0732, 0.9627, 0.8106], ["O", 0.1846, 0.8834, 0.7441], ["Ta", 0.9295, 0.602, 0.7711], ["O", 0.979, 0.6597, 0.4506], ["O", 0.2343, 0.6887, 0.5606], ["O", 0.561, 0.4862, 0.4659], ["Ta", 0.998, 0.9605, 0.7463], ["O", 0.4031, 0.4991, 0.5314], ["Ta", 0.6481, 0.3827, 0.7355], ["O", 0.6446, 0.8226, 0.7245], ["O", 0.8689, 0.8651, 0.8712], ["O", 0.253, 0.239, 0.9764], ["O", 0.6495, 0.0531, 0.9767], ["Ta", 0.2791, 0.4991, 0.5779], ["O", 0.5002, 0.5458, 0.8721], ["Ta", 0.5441, 0.6906, 0.7607], ["O", 0.9569, 0.9456, 0.9552], ["O", 0.6504, 0.7816, 0.808], ["O", 0.089, 0.5326, 0.6095], ["O", 0.159, 0.5152, 0.976], ["O", 0.6487, 0.5475, 0.5683], ["O", 0.7424, 0.247, 0.4481], ["O", 0.4071, 0.7266, 0.7173], ["O", 0.2164, 0.0015, 0.5768], ["O", 0.4828, 0.9942, 0.5777], ["Ta", 0.2165, 0.795, 0.8082], ["O", 0.3158, 0.4407, 0.4474], ["O", 0.3336, 0.9439, 0.8447], ["Ta", 0.5691, 0.4147, 0.8412], ["O", 0.038, 0.3461, 0.4482], ["O", 0.5502, 0.8522, 0.4464], ["O", 0.7276, 0.0695, 0.6714], ["O", 0.1217, 0.6462, 0.7841], ["O", 0.4725, 0.0051, 0.7663], ["O", 0.7476, 0.7548, 0.9769], ["O", 0.1127, 0.2877, 0.6666], ["Ta", 0.2854, 0.8443, 0.6833], ["O", 0.3673, 0.7976, 0.6275], ["O", 0.7408, 0.5807, 0.7487], ["O", 0.5205, 0.4892, 0.7784], ["O", 0.4216, 0.5033, 0.6175], ["O", 0.146, 0.7585, 0.8645], ["Ta", 0.6196, 0.0125, 0.722], ["O", 0.4508, 0.647, 0.9768], ["O", 0.8474, 0.4618, 0.9766], ["O", 0.0568, 0.3217, 0.8617], ["Ta", 0.0336, 0.8617, 0.904], ["O", 0.1481, 0.0503, 0.4477], ["O", 0.7252, 0.002, 0.5951], ["Ta", 0.9971, 0.3278, 0.7136], ["O", 0.4656, 0.2572, 0.8502], ["Ta", 0.7633, 0.9277, 0.8214], ["O", 0.9924, 0.1023, 0.6149], ["Ta", 0.8798, 0.3516, 0.8348], ["O", 0.783, 0.0224, 0.7644], ["O", 0.6211, 0.0345, 0.8418], ["Ta", 0.5714, 0.6053, 0.5165], ["O", 0.636, 0.2802, 0.6168], ["O", 0.5501, 0.3498, 0.9767], ["Ta", 0.0994, 0.1368, 0.8439]]}, "structure_after_r2scan": {"lattice_angstrom": [[8.708, 4.354, 0.0], [-4.354, 8.708, 0.0], [0.0, 0.0, 30.769]], "sites_fractional": [["Si", 0.0022, 0.0008, 0.423], ["Si", 0.299, 0.0998, 0.4229], ["Si", 0.1842, 0.3955, 0.4214], ["Si", 0.4693, 0.4857, 0.4247], ["Si", 0.4075, 0.8011, 0.4219], ["Si", 0.7049, 0.9018, 0.4231], ["Si", 0.5963, 0.1998, 0.4233], ["Si", 0.8935, 0.2996, 0.4234], ["Si", 0.8335, 0.6198, 0.4302], ["Si", 0.1208, 0.7054, 0.4209], ["C", 0.2456, 0.2476, 0.3882], ["C", 0.3524, 0.9507, 0.3885], ["C", 0.4509, 0.6452, 0.3897], ["C", 0.5432, 0.3486, 0.3892], ["C", 0.6503, 0.0506, 0.3891], ["C", 0.7569, 0.7494, 0.3908], ["C", 0.8468, 0.4578, 0.3927], ["C", 0.948, 0.1507, 0.389], ["C", 0.0555, 0.8529, 0.3882], ["C", 0.1513, 0.55, 0.387], ["Si", 0.0976, 0.1987, 0.3533], ["Si", 0.2027, 0.9018, 0.353], ["Si", 0.3014, 0.599, 0.3529], ["Si", 0.3969, 0.2984, 0.3532], ["Si", 0.5013, 0.0005, 0.3535], ["Si", 0.6037, 0.6969, 0.3551], ["Si", 0.6972, 0.4037, 0.3555], ["Si", 0.7995, 0.1002, 0.3537], ["Si", 0.9032, 0.8005, 0.3538], ["Si", 0.9978, 0.5019, 0.354], ["C", 0.15, 0.05, 0.3184], ["C", 0.45, 0.15, 0.3184], ["C", 0.35, 0.45, 0.3184], ["C", 0.65, 0.55, 0.3184], ["C", 0.55, 0.85, 0.3184], ["C", 0.85, 0.95, 0.3184], ["C", 0.75, 0.25, 0.3184], ["C", 0.05, 0.35, 0.3184], ["C", 0.95, 0.65, 0.3184], ["C", 0.25, 0.75, 0.3184], ["Si", 0.0, 0.0, 0.283], ["Si", 0.3, 0.1, 0.283], ["Si", 0.2, 0.4, 0.283], ["Si", 0.5, 0.5, 0.283], ["Si", 0.4, 0.8, 0.283], ["Si", 0.7, 0.9, 0.283], ["Si", 0.6, 0.2, 0.283], ["Si", 0.9, 0.3, 0.283], ["Si", 0.8, 0.6, 0.283], ["Si", 0.1, 0.7, 0.283], ["C", 0.25, 0.25, 0.2476], ["C", 0.35, 0.95, 0.2476], ["C", 0.45, 0.65, 0.2476], ["C", 0.55, 0.35, 0.2476], ["C", 0.65, 0.05, 0.2476], ["C", 0.75, 0.75, 0.2476], ["C", 0.85, 0.45, 0.2476], ["C", 0.95, 0.15, 0.2476], ["C", 0.05, 0.85, 0.2476], ["C", 0.15, 0.55, 0.2476], ["Si", 0.1, 0.2, 0.2123], ["Si", 0.2, 0.9, 0.2123], ["Si", 0.3, 0.6, 0.2123], ["Si", 0.4, 0.3, 0.2123], ["Si", 0.5, 1.0, 0.2123], ["Si", 0.6, 0.7, 0.2123], ["Si", 0.7, 0.4, 0.2123], ["Si", 0.8, 0.1, 0.2123], ["Si", 0.9, 0.8, 0.2123], ["Si", 1.0, 0.5, 0.2123], ["C", 0.15, 0.05, 0.1769], ["C", 0.45, 0.15, 0.1769], ["C", 0.35, 0.45, 0.1769], ["C", 0.65, 0.55, 0.1769], ["C", 0.55, 0.85, 0.1769], ["C", 0.85, 0.95, 0.1769], ["C", 0.75, 0.25, 0.1769], ["C", 0.05, 0.35, 0.1769], ["C", 0.95, 0.65, 0.1769], ["C", 0.25, 0.75, 0.1769], ["Si", 0.0, 0.0, 0.1415], ["Si", 0.3, 0.1, 0.1415], ["Si", 0.2, 0.4, 0.1415], ["Si", 0.5, 0.5, 0.1415], ["Si", 0.4, 0.8, 0.1415], ["Si", 0.7, 0.9, 0.1415], ["Si", 0.6, 0.2, 0.1415], ["Si", 0.9, 0.3, 0.1415], ["Si", 0.8, 0.6, 0.1415], ["Si", 0.1, 0.7, 0.1415], ["C", 0.25, 0.25, 0.1061], ["C", 0.35, 0.95, 0.1061], ["C", 0.45, 0.65, 0.1061], ["C", 0.55, 0.35, 0.1061], ["C", 0.65, 0.05, 0.1061], ["C", 0.75, 0.75, 0.1061], ["C", 0.85, 0.45, 0.1061], ["C", 0.95, 0.15, 0.1061], ["C", 0.05, 0.85, 0.1061], ["C", 0.15, 0.55, 0.1061], ["Si", 0.0991, 0.1989, 0.0718], ["Si", 0.1968, 0.8966, 0.0696], ["Si", 0.3008, 0.596, 0.0709], ["Si", 0.402, 0.2964, 0.0714], ["Si", 0.5004, 0.9986, 0.0709], ["Si", 0.5999, 0.7007, 0.0708], ["Si", 0.6982, 0.4027, 0.0713], ["Si", 0.7992, 0.103, 0.0708], ["Si", 0.9038, 0.803, 0.0691], ["Si", 0.0011, 0.5013, 0.0712], ["C", 0.1462, 0.0498, 0.035], ["C", 0.4503, 0.1462, 0.0354], ["C", 0.3535, 0.4438, 0.0365], ["C", 0.6498, 0.5523, 0.0354], ["C", 0.5501, 0.85, 0.035], ["C", 0.8518, 0.9567, 0.0338], ["C", 0.7467, 0.2549, 0.0364], ["C", 0.0496, 0.3491, 0.0379], ["C", 0.9555, 0.6512, 0.0333], ["C", 0.2483, 0.7426, 0.0339], ["Si", 0.99, 0.0367, 0.9987], ["Si", 0.3003, 0.0914, 0.0017], ["Si", 0.2058, 0.3782, 0.0041], ["Si", 0.5005, 0.4973, 0.0012], ["Si", 0.4011, 0.7935, 0.0013], ["Si", 0.7001, 0.9041, 0.0008], ["Si", 0.5999, 0.2011, 0.0013], ["Si", 0.8941, 0.3189, 0.0035], ["Si", 0.7988, 0.6074, 0.0011], ["Si", 0.1143, 0.6617, 0.9972], ["O", 0.0273, 0.7987, 0.6177], ["O", 0.9873, 0.5543, 0.8311], ["Ta", 0.0719, 0.6378, 0.6509], ["O", 0.939, 0.1835, 0.9766], ["Ta", 0.6706, 0.0923, 0.6269], ["O", 0.7671, 0.6381, 0.479], ["O", 0.3444, 0.9406, 0.9763], ["O", 0.0386, 0.906, 0.6945], ["O", 0.5979, 0.9889, 0.677], ["O", 0.5456, 0.766, 0.5315], ["O", 0.9243, 0.3262, 0.7067], ["O", 0.3599, 0.181, 0.8087], ["O", 0.3231, 0.0145, 0.6744], ["O", 0.246, 0.7278, 0.6719], ["O", 0.0126, 0.801, 0.7769], ["Ta", 0.5351, 0.0916, 0.8222], ["O", 0.296, 0.3129, 0.5879], ["Ta", 0.3056, 0.163, 0.6282], ["O", 0.0135, 0.1477, 0.8316], ["Ta", 0.9781, 0.981, 0.6349], ["O", 0.8474, 0.3619, 0.8789], ["O", 0.4475, 0.1491, 0.4476], ["O", 0.0916, 0.5464, 0.711], ["O", 0.2189, 0.0432, 0.8984], ["O", 0.1036, 0.3966, 0.7782], ["O", 0.1305, 0.1481, 0.7414], ["O", 0.8346, 0.3417, 0.7973], ["O", 0.4992, 0.7308, 0.8054], ["O", 0.6803, 0.2162, 0.7335], ["Ta", 0.4374, 0.8537, 0.5786], ["O", 0.2629, 0.7532, 0.4475], ["O", 0.1035, 0.7264, 0.9487], ["O", 0.8869, 0.5618, 0.6418], ["O", 0.6744, 0.4757, 0.6902], ["O", 0.4987, 0.1894, 0.631], ["Ta", 0.7155, 0.472, 0.6279], ["O", 0.8537, 0.9513, 0.4475], ["O", 0.1832, 0.9613, 0.813], ["O", 0.2917, 0.8745, 0.7481], ["Ta", 0.039, 0.606, 0.7747], ["O", 0.9887, 0.6582, 0.4487], ["O", 0.3198, 0.6958, 0.5751], ["O", 0.5701, 0.5002, 0.4649], ["Ta", 0.1105, 0.9571, 0.7474], ["O", 0.4557, 0.4932, 0.5372], ["Ta", 0.7586, 0.3879, 0.7378], ["O", 0.7484, 0.822, 0.7283], ["O", 0.9727, 0.8704, 0.8708], ["O", 0.2525, 0.2372, 0.9772], ["O", 0.6494, 0.0528, 0.9766], ["Ta", 0.3575, 0.501, 0.5882], ["O", 0.6307, 0.5573, 0.8728], ["Ta", 0.6505, 0.6922, 0.7666], ["O", 0.0263, 0.963, 0.954], ["O", 0.7588, 0.7918, 0.811], ["O", 0.1621, 0.524, 0.6157], ["O", 0.1601, 0.5115, 0.9768], ["O", 0.7166, 0.5365, 0.5677], ["O", 0.7454, 0.2493, 0.4477], ["O", 0.5135, 0.7226, 0.7226], ["O", 0.3235, 0.0079, 0.5844], ["O", 0.5933, 0.9842, 0.5842], ["Ta", 0.3219, 0.7976, 0.8165], ["O", 0.3215, 0.4419, 0.448], ["O", 0.4408, 0.9576, 0.8489], ["Ta", 0.6831, 0.4146, 0.8439], ["O", 0.0414, 0.3475, 0.4477], ["O", 0.5548, 0.8497, 0.4463], ["O", 0.8367, 0.0677, 0.6741], ["O", 0.228, 0.6488, 0.7924], ["O", 0.5773, 0.0052, 0.7688], ["O", 0.7511, 0.7557, 0.9768], ["O", 0.2407, 0.2956, 0.6755], ["Ta", 0.392, 0.837, 0.6881], ["O", 0.4844, 0.7956, 0.6341], ["O", 0.8473, 0.5836, 0.753], ["O", 0.6284, 0.4903, 0.7817], ["O", 0.5101, 0.5021, 0.6239], ["O", 0.2564, 0.7698, 0.8734], ["Ta", 0.7248, 0.0119, 0.7251], ["O", 0.4497, 0.6458, 0.9769], ["O", 0.8475, 0.4608, 0.9771], ["O", 0.1678, 0.3212, 0.8653], ["Ta", 0.1217, 0.8698, 0.9089], ["O", 0.1508, 0.0499, 0.4475], ["O", 0.8422, 0.0255, 0.5957], ["Ta", 0.1102, 0.3312, 0.719], ["O", 0.5661, 0.2659, 0.8531], ["Ta", 0.8693, 0.9412, 0.8229], ["O", 0.1046, 0.1125, 0.6241], ["Ta", 0.9912, 0.3539, 0.8396], ["O", 0.8934, 0.0233, 0.7653], ["O", 0.7294, 0.0499, 0.8431], ["Ta", 0.6198, 0.5963, 0.5176], ["O", 0.7444, 0.2883, 0.6203], ["O", 0.55, 0.3489, 0.9767], ["Ta", 0.2096, 0.1376, 0.846]]}, "definitions": "The barrier for holes is the channel's valence edge less the insulator's, and that for electrons is the insulator's conduction edge less the channel's. By our own rule, the glass's valence edge passes over one filled level for every 20 anions, which in oxides usually puts it 0.2 to 0.7 eV under the highest, and with nitrogen can put it further. Its conduction edge passes over up to as many empty levels that are spread over fewer than ten atoms.", "run_times": ["r²SCAN and HSE06 on the channel's crystal in our DFT code (8 atoms): 9 s on 16 vCPUs (AMD EPYC).", "melt, quench and vibrations of the glass with PET-MAD, 6 runs (98 atoms): 900 to 1,981 s each on 4 vCPUs (AMD EPYC, Intel Xeon).", "r²SCAN relaxation of the glass in our DFT code, 6 runs (98 atoms): 135 to 507 s each on 16 vCPUs (AMD EPYC, Intel Xeon).", "levels of the glass in our DFT code, once with HSE06 and twice with dielectric-dependent PBE0, 6 runs (98 atoms): 205 to 414 s each on 16 vCPUs (AMD EPYC).", "melt and quench of the insulator on the channel with PET-MAD, 10 runs (227 atoms): 835 to 3,066 s each on 16 vCPUs (AMD EPYC, Intel Xeon).", "r²SCAN relaxation of the stack in our DFT code, 10 runs (227 atoms): 102 to 287 s each on 16 vCPUs (Intel Xeon)."]}